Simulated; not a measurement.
{"formula": "MgTiO3", "space_group": "R-3", "property": "point defect", "of": {"defect": "Pm on Mg's site"}, "method": {"name": "HSE06 supercell at one k-point, with the atoms held where r²SCAN left them after a search in PBEsol, and corrected for its size, with the 4f electrons of Pm held in the core, as many as Pm³⁺ has", "program": "VASP 6.6.1, with our DFT code for the band gap and the permittivities, and pydefect 0.10.1 for the correction", "known_error": "This sort of defect wasn't checked systematically, but donors' levels deeper than 0.1 eV were 0.3 eV from measured ones on average, and anion vacancies' 0.5 eV; any level at which the 4f shell of Pm gains or loses an electron is missing, and so is any charge that needs one."}, "notes": ["Charges from +1 to −1 were calculated, in a supercell of 80 atoms whose images lie 10.1 Å apart. There, at one mean-value k-point, away from Γ, VASP relaxed eight defect structures with PBEsol, and then, with r²SCAN, the best at each charge that the defect held. A relaxation stops, often at its first step in the second functional, once it is predicted to gain under 4 meV more in the first or 8 meV in the second, and that gain is counted. One that runs out of steps may have up to 50 meV left. The size correction (after Kumagai and Oba) uses a static permittivity of 12 to 21 by axis.", "The 4f electrons of Pm are held in the core, so any band edge, level or trapping that they would bring is left out.", "Only the nearest neighbours are listed, so longer bonds may be left out.", "In such a compound of Ti, HSE06's gap may be too wide as well as too narrow, and the levels' depths err with it.", "The remaining notes are on the crystal's structure and ground state.", "In a wide-gap oxide of Ti, V, Nb, Ta, Mo or W, the gap in r²SCAN is typically 0 to 15% below the measured edge of absorption, by our tests."], "structure": {"cell": {"a": 5.054, "c": 13.879}, "sites": [["Mg", "6c", 0, 0, 0.1454], ["Ti", "6c", 0, 0, 0.356], ["O", "18f", 0.0177, 0.3717, 0.92]], "relaxed_in": "r²SCAN", "starting_structure": "a measured one from the Crystallography Open Database"}, "values": {"host_band_gap_eV": 5.31, "stable_charges": [1, 0], "further_charges_may_be_stable": true, "transition_levels": [{"charges": "+1/0", "above_valence_band_eV": 4.37, "below_conduction_band_eV": 0.94}]}, "ground_state": {"method": "r²SCAN", "program": "our DFT code", "energy_above_hull_meV_per_atom": 0, "magnetic_order": "none"}, "notes_on_the_results": {"notes": ["VASP then ran HSE06 on two of the defect's structures and on the perfect cell, with the atoms held. Those are the states that were stable in r²SCAN or might become so, and the hybrid hasn't tested any other charge. The valence-band top is the perfect cell's highest level, moved by r²SCAN's step from its k-point to the true top, and the gap of 5.3 eV is HSE06's by our DFT code.", "As the Fermi level rises through the gap, the defect's charge goes from +1 to 0. (+1/0) lies 4.37 eV above the valence-band top and 0.94 eV below the conduction-band bottom. No negative state was found to be stable in the gap (but no starting structure put a second electron into the first one's distortion).", "Counting from the valence-band top, the study from r²SCAN's energies, in the same gap, has (+1/0) at 4.21 eV. That study's energy at a charge of 0 isn't plain r²SCAN's, whose self-interaction tends to spread a carrier. The trapped electron's energy is taken from its orbital, as calculated in the same structure without that carrier.", "At a charge of +1, it has 6 O at 2.21 to 2.41 Å, where Mg had 6 O at 2.05 to 2.15 Å, and lies 0.3 Å off the site. At a charge of 0, with one unpaired electron and 92% of the atoms' spin on two Ti, it has 6 O at 2.18 to 2.43 Å, where Mg had 6 O at 2.05 to 2.15 Å, and lies 0.3 Å off the site.", "With self-interaction taken out, the study in r²SCAN traps an electron 1.10 eV from the conduction-band bottom, at a charge of 0. Methods can differ by half an eV or more on such a carrier, even on one structure."]}, "run_times": {"this_property": ["Our DFT code, r²SCAN single point (10 atoms, 98 k-points): 4 s on 4 vCPUs (AMD EPYC).", "Our DFT code, HSE06 single point with band energies (10 atoms, 4×4×4 k-mesh, bands at 4 k-points): 26 s on 16 vCPUs (AMD EPYC).", "Our DFT code, r²SCAN single point with band energies (10 atoms, 6×6×6 k-mesh, bands at 4 k-points): 7 s on 4 vCPUs (AMD EPYC).", "Our DFT code, r²SCAN DFPT Γ-point phonons, permittivity and Born charges with their ground state (10 atoms, 98 k-points, 98-point k-mesh for the density and further k-points of its own for the field's response): 7 s on 16 vCPUs (AMD EPYC).", "pydefect, finite-size charge corrections, 13 runs: 2 to 4 s each on 4 vCPUs, summing to 30 s.", "Its runs, timed or not, include those on the perfect crystal, and the semilocal search for the defect's structures."]}}